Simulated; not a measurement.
{"defect": "Si in place of C (an antisite)", "place": "5.8 Å into the 4H-SiC from interface 2, the C face, (000-1), of 4H-SiC under SiO₂", "stack": "SiO₂ on the polar faces of 4H-SiC (model 3)", "series": ["Si on the C site of 4H-SiC in a stack of SiO₂ on the polar faces of 4H-SiC (model 3), by its depth at interface 2, the C face, (000-1), of 4H-SiC under SiO₂"], "model": "The clean cell has 280 atoms and is 11.1 × 11.1 Å in the plane. It repeats 15 Å of 4H-SiC and 12 Å of amorphous SiO₂, with no vacuum. In the plane the 4H-SiC has r²SCAN's lattice constant (a = 3.078 Å). The film is one small, fully bonded network of about 2.2 g/cm³, which stands in for the glass. Interface 1 has 11 Si–O bonds to the film, with one C adatom on a hollow between three Si (the H3 site). Interface 2 has six C–Si and three C–O bonds to the film. The cell is one of 48 networks that were annealed by switching bonds under a model of springs, with eight H atoms on chosen sorts of site. The learned potential PET-MAD relaxed the lowest, and r²SCAN chose among eight for a low energy, a clean gap, a small field in the channel and a usual density. The cell was aged until 47 anneals and pushes with PET-MAD proposed nothing that r²SCAN put 0.01 eV lower. r²SCAN then relaxed its atoms and its period. A real interface has many local structures, and this is only one.", "method": "Plane-wave PAW DFT in our DFT code, with waves that fade out about a cutoff of 510 eV and end at 561, the one k-point (¼, ¼, ¼) and 0.01 eV of Gaussian smearing. The meta-GGA r²SCAN and the screened hybrid HSE06 each relaxed all the atoms, at a fixed lattice. The learned potential PET-MAD, which knows no charge, relaxed 50 starts near this site and proposed 9 forms. Rough neutral single points, and then the relaxed states' orbitals, suggested which charges could be stable with the Fermi level between about -0.3 and 3.4 eV on HSE06's scale below. No charge past ±4 was tried, nor past ±2 in a cell that differs from the clean one only by an O atom or an added H. r²SCAN relaxed the likeliest forms, and some that were built by rule, with the charge +4, +3, +2, +1 or 0. In each charge that it held, it also relaxed any new form among the lowest two that another learned potential found from those forms and 32 or more distortions. That search had two rounds, whose starts and forms are counted together, repeats included. The second had more and other distortions, and handed up to twice as many forms to r²SCAN. HSE06 relaxed the lowest of them and further starts, with the charge +2, +1 or 0. Each charge's lowest state was then solved again, in every functional, with a free spin and a search for lower electronic states. A charge counts only if it stays at the defect. Its periodic images are removed by this study's own solution of Komsa and Pasquarello's model, with a Gaussian charge and a fitted dipole between layers of calculated permittivity, lined up at the far atoms. As a check, HSE06 relaxed each state again in a cell of twice the area, without that search. A layer's band edges are calculated apart, in the same functional on a k-mesh, and lined up by the potential at its inner atoms. They are the bulk material's, and lack a thin layer's confinement, though a monolayer's are those of the lone sheet. A crystal's have r²SCAN's shift from spin–orbit coupling, which nothing else has, and a glass's lie in the tails of its bands. No energy has vibrations or temperature.", "known_errors": "Against 10 measured levels of dangling bonds at Si and SiC under SiO₂, HSE06 was 0.58 eV off on average (28% of the gap). That failed our check, as it did no better between like cases than predicting no change. On Si its +1/0 levels were on average 0.31 eV too low (28%), and its 0/−1 levels 0.13 eV too high (12%). On SiC those of a C adatom over a second-layer C, which may not be the measured centre, were 2.01 eV too high (62%). On the hollow site, which was tried afterwards, its +1/0 level was 0.43 eV too low (13%), and its 0/−1 level 0.92 eV too high (28%). Against 46 measured levels of main-group defects in bulk crystals, placed in the middle of such stacks' channels, HSE06 gave a value for 43, and was 0.13 eV off on average (7% of the gap). That missed our marks, but beat predicting no change between like cases. Against 24 measured levels of transition metals placed likewise, HSE06 was 0.18 eV off on average (13% of the gap). That passed our check. Against 9 measured levels in insulators, which are less surely assigned, HSE06 gave a value for 7, and was 0.54 eV off on average (8% of the insulator's calculated gap), mostly too low. That missed our marks, but beat predicting no change between like cases. Against 36 measured valence offsets at insulators, HSE06 was 0.73 eV off on average (36% of their size), mostly too low. That missed our marks, but beat predicting no change between like cases. HSE06's isotropic hyperfine couplings were a median of 22% from 9 measured ones. That missed our marks, but beat predicting no change between like cases. This stack's HSE06 barrier for holes from 4H-SiC into amorphous SiO₂, at its (0001) face, is 0.30 eV (11%) under the median of 4 laboratories' measurements, which span 1.1 eV. This stack's HSE06 barrier for electrons from the valence edge of 4H-SiC into amorphous SiO₂, at its (0001) face, is 1.05 eV (18%) under one laboratory's measurement. A 4×4 k-mesh moved r²SCAN's formation energies of seven defects by up to 0.03 eV (about 1%) in a stack on Si that is 12 Å wide, and a Si vacancy's by 0.18 eV (about 5%) in one of 11 Å. The search for forms had one round unless the method says two, and it can miss a lower one, above all in a glass. After one round, a harder search put some charge over 0.1 eV lower in r²SCAN in 18 of 70 random defects, by 0.55 eV on average (19% of those formation energies) and up to 1.3. After two, a third round did so in 8 of 50 others, by 0.47 eV on average (23% of those formation energies) and up to 1.0. A state with fewer than two unpaired electrons had our DFT code's light search for lower electronic states, and its standard one lowered none of 180 such states. In 139 defects, VASP's r²SCAN levels on the same structures differed by 0.02 eV on average (0.8% of the first layer's HSE06 gap).", "notes": ["At a level outside the gap of 4H-SiC, one of the two charges would in time give its carrier to those bands. It stays at the defect here, since this thin cell's gap is wider or its own atoms hold it."], "conventions": "Edges, levels and orbitals count from each functional's own valence edge of 4H-SiC, where that layer comes nearest to the defect. A formation energy has the Fermi level there, and exchanges atoms with Si and graphite. A solid element has its r²SCAN structure, a dense k-mesh, and no spin unless it's Cr, Mn, Fe, Co or Ni. Atoms keep their numbers in the clean stack. The near atoms' places count from the defect's centre, with z across the layers. Each is at its periodic image nearest that, so a bond may cross the cell's edge. An IAO charge is an atom's charge in our DFT code's intrinsic atomic orbitals. A distortion includes any shift of whole layers against each other, which so small a cell can exaggerate.", "the_site_in_the_clean_stack_in_HSE06": {"atoms": [{"atom": "C67", "bonds_angstrom": ["Si 1.871", "Si 1.872", "Si 1.878", "Si 1.885"], "bond_angles_degrees": [108.0, 108.4, 108.5, 110.2, 110.8, 110.9], "iao_charge": -1.07}]}, "band_edges_eV": {"HSE06": {"4H-SiC": {"valence": 0.0, "conduction": 3.13}, "amorphous SiO₂": {"valence": -2.72, "conduction": 4.75}}, "HISS": {"4H-SiC": {"valence": 0.0, "conduction": 3.67}, "amorphous SiO₂": {"valence": -3.08, "conduction": 5.47}}, "TASK": {"4H-SiC": {"valence": 0.0, "conduction": 2.96}, "amorphous SiO₂": {"valence": -2.53, "conduction": 5.96}}, "r²SCAN": {"4H-SiC": {"valence": 0.0, "conduction": 2.6}, "amorphous SiO₂": {"valence": -2.29, "conduction": 4.07}}, "G₀W₀ from HSE06, in the bulk crystal, on HSE06's scale, with no like correction to the defect's levels": {"known_error": "G₀W₀'s edges aren't shown to be better than the hybrids'. It has no vertex terms or vibrations, its gap of Si is 1.41 eV, or 26% over the 1.12 measured at room temperature, and a start from r²SCAN made seven crystals' gaps 6 to 15% narrower.", "4H-SiC": {"valence": -0.68, "conduction": 3.01}}}, "lowest held charges as the Fermi level rises through the gap of 4H-SiC": {"HSE06": ["+1", "0"], "HISS": ["+1", "0"], "TASK": ["+1", "0"], "r²SCAN": ["+1", "0"]}, "charge_transition_levels": [{"charges": "+2/+1", "eV": {"HSE06": -0.24, "HISS": -0.22, "TASK": -0.4, "r²SCAN": -0.3}, "against 4H-SiC": {"under the valence edge": ["HSE06", "HISS", "TASK", "r²SCAN"]}, "in_HSE06": {"both_charges_can_be_the_lowest": true, "mass_weighted_distortion_angstrom_root_u": 1.1, "from the edges of 4H-SiC, eV": {"over_valence": -0.24, "under_conduction": 3.38}, "from the edges of amorphous SiO₂, eV": {"over_valence": 2.48, "under_conduction": 4.99}, "at the fixed atoms of charge +2": {"vertical_level_eV": 0.03, "relaxation_energy_eV": 0.27}, "eV in a cell of twice the area": -0.27}}, {"charges": "+1/0", "eV": {"HSE06": 0.33, "HISS": 0.47, "TASK": 0.12, "r²SCAN": 0.11}, "against 4H-SiC": {"in the gap": ["HSE06", "HISS", "TASK", "r²SCAN"]}, "in_HSE06": {"both_charges_can_be_the_lowest": true, "mass_weighted_distortion_angstrom_root_u": 1.0, "from the edges of 4H-SiC, eV": {"over_valence": 0.33, "under_conduction": 2.81}, "from the edges of amorphous SiO₂, eV": {"over_valence": 3.05, "under_conduction": 4.42}, "at the fixed atoms of charge +1": {"vertical_level_eV": 0.7, "relaxation_energy_eV": 0.37}, "at the fixed atoms of charge 0": {"vertical_level_eV": 0.03, "relaxation_energy_eV": 0.29}, "eV in a cell of twice the area": 0.3}}], "U = E(q+1) + E(q−1) − 2E(q), in eV, by q": {"+1": {"HSE06": 0.57, "HISS": 0.69, "TASK": 0.52, "r²SCAN": 0.4}}, "charge_states": [{"charge": "+2", "formation_energy_eV": {"HSE06": 4.35, "HISS": 4.34, "r²SCAN": 4.75}, "in_HSE06": {"net_spin_moment_mu_B": 0, "atoms": [{"atom": "Si281", "bonds_angstrom": {"Si90": 2.162, "Si76": 2.166, "Si52": 2.197, "Si81": 2.313}, "bond_angles_degrees": [102.5, 108.7, 109.1, 111.1, 111.6, 113.2], "iao_charge": 0.01}], "new_bonds_angstrom": {"Si52–Si281": 2.2, "Si76–Si281": 2.17, "Si81–Si281": 2.31, "Si90–Si281": 2.16}, "largest_move_of_a_host_atom_angstrom": {"within 5 Å": 0.39, "beyond": 0.1}, "localised_orbitals": [{"eV": -0.06, "spin": "both", "filling": 0.0, "share_on_the_near_atoms": 0.68, "largest_shares": {"Si281": 0.21, "Si81": 0.11, "C96": 0.07, "C69": 0.05}}], "included_correction_for_periodic_images_eV": 0.28, "near_atoms_angstrom": {"Si281": [-0.04, 0.05, -0.01], "Si90": [-1.98, -0.6, 0.71], "Si76": [0.52, 2.01, 0.7], "Si52": [0.06, -0.08, -2.21], "Si81": [1.55, -1.49, 0.66], "C96": [1.24, -1.2, 2.45], "C31": [0.45, 1.73, -2.46], "C69": [3.01, -0.73, -0.11], "C66": [0.85, -2.99, -0.11], "C75": [-3.03, 0.75, -0.08], "C105": [-1.78, -0.49, 2.55], "C61": [-0.88, 3.02, -0.05], "C91": [0.42, 1.8, 2.54], "C45": [-1.7, -0.51, -2.61], "C74": [-2.2, -2.27, -0.08], "C62": [2.2, 2.29, -0.07], "C36": [1.34, -1.3, -2.69]}}, "change of HSE06's formation energy in a cell of twice the area, eV": 0.04, "higher_forms_without_the_electronic_search": {"r²SCAN": [{"eV_higher": 1.22, "net_spin_moment_mu_B": 0, "new_bonds_angstrom": {"C31–Si76": 2.03, "Si76–Si281": 2.14, "Si81–Si281": 2.2, "Si90–Si281": 2.2, "C91–Si281": 2.03}, "broken_bonds_angstrom": {"Si76–C91": 2.83}}, {"eV_higher": 2.59, "net_spin_moment_mu_B": 0, "new_bonds_angstrom": {"Si52–Si281": 2.28, "C66–C96": 1.55, "C69–C96": 1.55, "Si76–Si281": 2.22, "Si81–Si109": 2.23, "Si81–Si113": 2.33, "Si81–Si116": 2.22, "Si90–Si281": 2.21, "C96–Si281": 1.93}, "broken_bonds_angstrom": {"C66–Si81": 2.83, "C69–Si81": 2.84, "C96–Si109": 3.65, "C96–Si113": 3.23, "C96–Si116": 3.62}}]}}, {"charge": "+1", "formation_energy_eV": {"HSE06": 4.11, "HISS": 4.12, "r²SCAN": 4.45}, "in_HSE06": {"net_spin_moment_mu_B": 1, "atoms": [{"atom": "Si281", "bonds_angstrom": {"Si90": 2.158, "Si76": 2.162, "Si52": 2.171, "Si81": 2.229}, "bond_angles_degrees": [105.5, 109.2, 109.7, 110.1, 110.4, 111.8], "iao_charge": -0.1}], "new_bonds_angstrom": {"Si52–Si281": 2.17, "Si76–Si281": 2.16, "Si81–Si281": 2.23, "Si90–Si281": 2.16}, "largest_move_of_a_host_atom_angstrom": {"within 5 Å": 0.33, "beyond": 0.07}, "hirshfeld_spins": {"Si281": 0.23, "Si81": 0.14, "C96": 0.06, "C69": 0.06}, "hyperfine_couplings_MHz": [{"atom": "Si281", "isotope": "Si-29", "isotropic": -2.9, "principal_values": [-99.7, 45.1, 45.9]}, {"atom": "Si81", "isotope": "Si-29", "isotropic": -2.2, "principal_values": [-55.2, 24.1, 24.5]}, {"atom": "C96", "isotope": "C-13", "isotropic": 16.4, "principal_values": [8.1, 8.4, 32.8]}, {"atom": "C69", "isotope": "C-13", "isotropic": 10.4, "principal_values": [2.8, 3.2, 25.3]}], "localised_orbitals": [{"eV": 0.52, "spin": "down", "filling": 0.0, "share_on_the_near_atoms": 0.73, "largest_shares": {"Si281": 0.23, "Si81": 0.14, "C96": 0.06, "C69": 0.06}}], "included_correction_for_periodic_images_eV": 0.07, "near_atoms_angstrom": {"Si281": [-0.02, 0.02, -0.02], "Si90": [-1.97, -0.58, 0.69], "Si76": [0.51, 2.0, 0.68], "Si52": [0.04, -0.05, -2.19], "Si81": [1.5, -1.45, 0.67], "C31": [0.44, 1.75, -2.48], "C96": [1.28, -1.23, 2.5], "C69": [3.02, -0.74, -0.1], "C66": [0.86, -3.0, -0.09], "C75": [-3.04, 0.75, -0.08], "C91": [0.43, 1.79, 2.54], "C105": [-1.77, -0.49, 2.55], "C74": [-2.19, -2.26, -0.08], "C61": [-0.88, 3.03, -0.05], "C62": [2.19, 2.29, -0.07], "C45": [-1.71, -0.5, -2.63], "C36": [1.33, -1.28, -2.68]}}, "change of HSE06's formation energy in a cell of twice the area, eV": 0.02}, {"charge": "0", "formation_energy_eV": {"HSE06": 4.44, "HISS": 4.6, "r²SCAN": 4.55}, "in_HSE06": {"net_spin_moment_mu_B": 0, "atoms": [{"atom": "Si281", "bonds_angstrom": {"Si81": 2.139, "Si90": 2.143, "Si76": 2.148, "Si52": 2.156}, "bond_angles_degrees": [107.4, 108.2, 108.6, 110.2, 111.1, 111.2], "iao_charge": -0.25}], "new_bonds_angstrom": {"Si52–Si281": 2.16, "Si76–Si281": 2.15, "Si81–Si281": 2.14, "Si90–Si281": 2.14}, "largest_move_of_a_host_atom_angstrom": {"within 5 Å": 0.27, "beyond": 0.08}, "localised_orbitals": [{"eV": 0.21, "spin": "both", "filling": 1.0, "share_on_the_near_atoms": 0.62, "largest_shares": {"Si281": 0.16, "Si81": 0.09, "C69": 0.05, "C66": 0.05}}], "included_correction_for_periodic_images_eV": 0.0, "near_atoms_angstrom": {"Si281": [0.0, 0.0, 0.0], "Si81": [1.46, -1.41, 0.67], "Si90": [-1.96, -0.55, 0.67], "Si76": [0.48, 1.99, 0.66], "Si52": [0.01, -0.03, -2.16], "C31": [0.43, 1.77, -2.49], "C96": [1.31, -1.26, 2.54], "C105": [-1.76, -0.49, 2.54], "C91": [0.43, 1.79, 2.53], "C74": [-2.19, -2.25, -0.08], "C69": [3.05, -0.76, -0.09], "C66": [0.88, -3.02, -0.08], "C62": [2.18, 2.28, -0.07], "C75": [-3.07, 0.76, -0.08], "C61": [-0.89, 3.05, -0.06], "C45": [-1.72, -0.49, -2.64], "C36": [1.31, -1.27, -2.67]}}, "change of HSE06's formation energy in a cell of twice the area, eV": -0.01, "higher_forms_without_the_electronic_search": {"r²SCAN": [{"eV_higher": 3.46, "net_spin_moment_mu_B": 0, "new_bonds_angstrom": {"Si52–Si281": 2.19, "C66–C96": 1.61, "C69–C96": 1.62, "Si76–Si281": 2.21, "Si81–Si109": 2.2, "Si81–Si113": 2.17, "Si81–Si116": 2.2, "Si90–Si281": 2.2, "C96–Si281": 1.84}, "broken_bonds_angstrom": {"C66–Si81": 2.86, "C69–Si81": 2.86, "C96–Si109": 3.52, "C96–Si113": 3.26, "C96–Si116": 3.49}}]}}], "to_add_to_HSE06's_formation_energies_eV": {"with Si from 4H-SiC that is in equilibrium with the element C": 0.55, "with C from 4H-SiC that is in equilibrium with the element Si": -0.55}, "charges_tried_and_not_held": {"r²SCAN": {"+4": "a hole lay in the stack's own filled states, wholly or in part", "+3": "a hole lay in the stack's own filled states, wholly or in part"}}, "agreement_of_the_functionals": {"formation_energies_of_one_sign": "3 of 3"}, "run_times": ["r²SCAN relaxation in our DFT code, 24 runs (280 atoms): 40 to 1,126 s each on 16 vCPUs (AMD EPYC, Intel Xeon).", "search of the defect's forms with the learned potential PET-MAD, 2 runs (280 atoms): 384 to 385 s each on 16 vCPUs (Intel Xeon).", "r²SCAN single point with a search for lower states in our DFT code, 4 runs (280 atoms): 90 to 291 s each on 16 vCPUs (AMD EPYC, Intel Xeon).", "r²SCAN rough single points on the proposed forms in our DFT code, 3 runs (280 atoms): 63 to 102 s each on 16 vCPUs (AMD EPYC, Intel Xeon).", "relaxations with a learned potential, and not DFT, 6 runs (280 atoms): 6 to 14 s each on one shared H100.", "HSE06 relaxation in our DFT code, 4 runs (280 atoms): 263 to 1,744 s each on 16 vCPUs (AMD EPYC, Intel Xeon).", "HSE06 single point with a search for lower states in our DFT code (280 atoms): 31 s on one H200.", "HSE06 single point with a search for lower states in our DFT code, 6 runs (280 atoms): 500 to 1,581 s each on 32 vCPUs (AMD EPYC, Intel Xeon).", "HISS single point with a search for lower states in our DFT code, 3 runs (280 atoms): 549 to 5,980 s each on 32 vCPUs (AMD EPYC, Intel Xeon).", "HISS single point with a search for lower states in our DFT code (280 atoms): 70 s on one H200.", "TASK single point with a search for lower states in our DFT code, 4 runs (280 atoms): 89 to 713 s each on 16 vCPUs (AMD EPYC, Intel Xeon).", "HSE06 relaxation in our DFT code (560 atoms): 70 s on one H200.", "HSE06 relaxation in our DFT code, 3 runs (560 atoms): 34 to 117 s each on one H100."]}